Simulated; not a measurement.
{"formula": "Fe5Ni6Ga", "space_group": "Immm", "property": "magnetic ground state among collinear orders", "method": {"name": "r²SCAN", "program": "dft", "known_error": "On metals of V to Ni other than oxides and halides in our tests, it told rightly whether a magnet has a net moment or is an antiferromagnet in 82 of 96, made strong magnets' net moments 14% too large on average, and gave moments to 13 of 22 that have no magnetic order. Its competing phases and elements may have used any of our builds. Put on one zero, their energies agreed within 0.13 meV per atom in nine of ten, but about one magnetic run in fifty ended in another state."}, "notes": ["The moments are spins alone, and a site's is that within a sphere whose radius is about 0.4 of its atom's shortest bond.", "A label such as Fe1 counts that element's sites, in the structure's order.", "Moments that are too large can reverse the polarisation's sign, as they do in iron.", "r²SCAN puts the magnetic metals Cr, Fe and Co too low in energy beside many of their compounds, so one that has been made can seem unstable, most of all where that element is among its competing phases.", "In our tests r²SCAN made most magnetic metals' net moments too large, a few by over half. A weak moment can be several times too large, and even a large one may not be real."], "caution": "Some of these results are doubtful; see the notes after them.", "values": {"magnetic_order": "ferromagnetic", "kind_of_order_is_decided_in_this_method": true, "net_moment_μB_per_formula_unit": 18.21, "magnetisation_T": 1.56, "site_moments_μB": {"Fe1": 3.02, "Fe2": 3.01, "Fe3": 2.95, "Ni1": 0.66, "Ni2": 0.74, "Ga": -0.05}, "spin_polarisation_at_fermi_level_percent": -48, "list_of_orders": [{"order": "parallel spins", "energy_meV_per_magnetic_atom": 0}, {"order": "spins opposed in none of the Fe1–Fe3 pairs at 2.51 Å, none of the Fe2–Fe3 pairs at 2.53 Å and half at 3.48 Å", "energy_meV_per_magnetic_atom": 54}, {"order": "spins opposed in 1/4 of the Fe1–Fe3 pairs at 2.51 Å, 1/4 of the Fe2–Fe3 pairs at 2.53 Å and none at 3.48 Å", "energy_meV_per_magnetic_atom": 79}, {"order": "spins opposed in all of the Fe1–Fe3 pairs at 2.51 Å, none of the Fe2–Fe3 pairs at 2.53 Å and none at 3.48 Å", "energy_meV_per_magnetic_atom": 123}]}, "structure": {"cell": {"a": 3.604, "b": 6.95, "c": 10.857}, "sites": [["Fe", "2a", 0, 0, 0], ["Fe", "4i", 0, 0, 0.3242], ["Fe", "4j", 0.5, 0, 0.1604], ["Ni", "4h", 0, 0.2423, 0.5], ["Ni", "8l", 0, 0.2534, 0.1679], ["Ga", "2d", 0.5, 0, 0.5]], "relaxed_in": "r²SCAN", "starting_structure": "a calculated one from the Alexandria database"}, "ground_state": {"method": "r²SCAN", "program": "dft", "energy_above_hull_meV_per_atom": 16}, "notes_on_the_results": {"notes": ["By their coarse meshes of k-points, the list's energies can be several meV off.", "The polarisation is averaged over about 0.1 eV, and is negative since it favours the minority spin.", "This is the lowest state found from 24 collinear starts. The list's distances and energies, per Fe or Ni atom, are from rougher runs with fewer k-points, on the structure relaxed from parallel spins. With the two compared states relaxed and with the full k-points, the best other state lies 52 meV per Fe or Ni atom higher. The list leaves out further states, from +100 up."]}}